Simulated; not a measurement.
{"subject": "Segregation of Zn to the coincidence interface of Cu(111) with Al-terminated α-Al2O3(0001)", "series": ["Guests at the coincidence interface of Cu(111) with Al-terminated α-Al2O3(0001), in which the guest changes", "Zn at the interfaces of Cu (fcc), in which the other material or the faces that meet changes"], "method": "Plane-wave PAW r²SCAN, at a cutoff of 540 eV, with no spin–orbit coupling, zero-point energy or entropy. The periodic cell has 175 sites and one guest for every 0.72 nm² of the interface, 9.1 Å from its images. Its size is fixed, and its second interface, whose atoms are held, is 15.0 Å away across the Cu. The learned potential PET-MAD proposed forms at the interface from 23 starts. r²SCAN relaxed 6 of those forms, mostly the likeliest to be lowest. The perfect crystal, in a cell of 108 sites, was searched likewise. The starts had the guest both on sites and in holes, and an atom that it replaces goes to the perfect crystal. A guest beside a vacancy wasn't tried, and a large one may lie lower there. Nor was it tried on the sites of the Al2O3 or inside that, where it may lie lower. Relaxations ran to 0.015 eV/Å, looser than the program's default, on 6 k-points with a Gaussian smearing of 0.25 eV. Each energy is a single point on 33 k-points, at a smearing of 0.15 eV, with a search for lower electronic states, extrapolated to no smearing. In those the program solves a few k-points and interpolates to the rest, which isn't its default, and the search's trials take a coarser mesh. The other cells' meshes are about as dense. The other methods are such single points on r²SCAN's lowest structures, scaled to their own volume of Cu: PBEsol (510 eV, lengths × 0.9964) and RPBE (510 eV, lengths × 1.0269). Neighbours are an element's atoms up to 1.25 times as far as its nearest. A segregation energy is a form's energy less that of the guest's lowest form in the perfect crystal, so a negative one means that the interface binds it. Whether the guest would dissolve or precipitate isn't tested.", "known_errors": "In our tests on 6 cases at interfaces, twice the area moved the lowest segregation energy by 0.04 eV on average (8% of the mean size, and at most 0.11 eV), and the change in the work of separation by 0.07 eV on average (8% of the mean size, and at most 0.18 eV). Harder searches on other potentials found a form over 0.05 eV lower, in the bulk or at the interface, in none of 20 random cases, and on the faces in 4 of 20. None of those tests had a compound wire or SiO2. ", "lab_check": "Too few measurements could be compared to pass or fail our segregation energies at interfaces. Against the only one, a loosely measured enthalpy at Al's interface with Al₂O₃, r²SCAN bound the guest too weakly, by 57% of the measured size.", "clean_interface": {"method": "r²SCAN", "surface_cells_of_wire_and_partner": [13, 4], "angle_between_their_shortest_lattice_vectors_deg": 13.9, "wire_strain_percent": 0, "partner_principal_strains_percent": [-4.2, -4.2], "wire_thickness_A": 15.0, "partner_thickness_A": 10.1, "wire_atoms_in_a_full_layer": 13, "wire_atoms_added_at_the_interface": 4, "wires_outer_layers": [{"atoms": 4, "spacing_from_the_partners_first_layer_A": 0.79}, {"atoms": 13, "spacing_from_the_partners_first_layer_A": 2.64}], "pairs_across_the_interface": {"Cu-Al": {"shortest_A": 2.63, "within_3.04_A": {"pairs_per_nm2": 30.6, "mean_A": 2.77}}, "Cu-O": {"shortest_A": 2.0, "within_2.38_A": {"pairs_per_nm2": 16.7, "mean_A": 2.08}}}, "work_of_separation_J_m2": 1.68, "parted_face": "The faces keep the interface's own arrangement or number of atoms, so they aren't both perfect.", "work_of_adhesion_against_a_perfect_face_J_m2": 1.05, "work_of_parting_one_layer_within_the_wire_J_m2": 2.94, "found_by": "learned potentials' searches over translations and the number of the wire's atoms, with the lowest forms relaxed in r²SCAN. The orientation and termination were chosen, and the interface was kept sharp.", "works_between_the_materials": "They're of this form in a slab with the oxide's far face bare, since a second interface raises them."}, "in_the_perfect_crystal": [{"form": "in place of Cu", "r²SCAN": {"site_without_the_guest": {"neighbours": "12 Cu at a mean 2.53 Å", "Voronoi_volume_A3": 11.4}, "guest_to_neighbours_A": {"Cu": [2.54, 2.54, 2.54, 2.54, 2.54, 2.54, 2.54, 2.54, 2.54, 2.54, 2.54, 2.54]}, "guest_Voronoi_volume_A3": 11.6, "largest_move_of_the_host_A": 0.02, "guest_Bader_charge_e": 0.24}}], "at_the_interface": [{"form": "in place of Cu, 0.3 Å from the plane, towards the Al2O3", "such_places_per_nm2": 4.17, "r²SCAN": {"site_without_the_guest": {"neighbours": "3 O at a mean 2.09 Å, 3 Cu at a mean 2.42 Å and 4 Al at a mean 2.76 Å", "Voronoi_volume_A3": 11.8}, "guest_to_neighbours_A": {"O": [2.0, 2.03, 2.09], "Cu": [2.28, 2.56, 2.57], "Al": [2.71, 2.76, 2.76, 2.89]}, "guest_Voronoi_volume_A3": 11.9, "largest_move_of_the_host_A": 0.05, "guest_Bader_charge_e": 0.76}}, {"form": "in place of Cu, 0.3 Å from the plane, towards the Al2O3 (the tightest site)", "such_places_per_nm2": 1.39, "r²SCAN": {"site_without_the_guest": {"neighbours": "3 O at a mean 2.07 Å, 3 Cu at a mean 2.39 Å and 4 Al at a mean 2.75 Å", "Voronoi_volume_A3": 11.4}, "guest_to_neighbours_A": {"O": [2.03, 2.03, 2.03], "Cu": [2.42, 2.43, 2.43], "Al": [2.75, 2.78, 2.78, 2.78]}, "guest_Voronoi_volume_A3": 11.5, "largest_move_of_the_host_A": 0.06, "guest_Bader_charge_e": 0.73, "segregation_energy_eV": -0.53}}, {"form": "in place of Cu, 1.5 Å from the plane (the roomiest site)", "such_places_per_nm2": 1.39, "r²SCAN": {"site_without_the_guest": {"neighbours": "9 Cu at a mean 2.55 Å", "Voronoi_volume_A3": 14.7}, "guest_to_neighbours_A": {"Cu": [2.53, 2.53, 2.53, 2.55, 2.55, 2.55, 2.69, 2.69, 2.69]}, "guest_Voronoi_volume_A3": 15.0, "largest_move_of_the_host_A": 0.03, "guest_Bader_charge_e": 0.34, "segregation_energy_eV": -0.18}}, {"form": "in place of Cu, 1.6 Å from the plane", "such_places_per_nm2": 4.17, "r²SCAN": {"site_without_the_guest": {"neighbours": "10 Cu at a mean 2.51 Å and 2 Al at a mean 3.52 Å", "Voronoi_volume_A3": 12.9}, "guest_to_neighbours_A": {"Cu": [2.4, 2.46, 2.53, 2.54, 2.55, 2.56, 2.56, 2.57, 2.58, 2.61], "Al": [3.26, 3.73]}, "guest_Voronoi_volume_A3": 13.3, "largest_move_of_the_host_A": 0.07, "guest_Bader_charge_e": 0.23, "segregation_energy_eV": -0.13}}, {"form": "in place of Cu, 1.4 Å from the plane", "such_places_per_nm2": 4.17, "r²SCAN": {"site_without_the_guest": {"neighbours": "10 Cu at a mean 2.56 Å, 1 Al at a mean 2.92 Å and 3 O at a mean 3.74 Å", "Voronoi_volume_A3": 13.3}, "guest_to_neighbours_A": {"Cu": [2.49, 2.5, 2.51, 2.52, 2.57, 2.58, 2.6, 2.63, 2.63, 2.65], "Al": [2.97], "O": [3.3, 3.88, 4.06]}, "guest_Voronoi_volume_A3": 13.5, "guest_Bader_charge_e": 0.19}}, {"form": "in place of Cu, 1.7 Å from the plane", "such_places_per_nm2": 4.17, "r²SCAN": {"site_without_the_guest": {"neighbours": "10 Cu at a mean 2.48 Å", "Voronoi_volume_A3": 11.8}, "guest_to_neighbours_A": {"Cu": [2.27, 2.43, 2.47, 2.47, 2.47, 2.5, 2.54, 2.59, 2.61, 2.63]}, "guest_Voronoi_volume_A3": 12.1, "guest_Bader_charge_e": 0.17, "segregation_energy_eV": -0.08}}], "cohesion": {"method": "The cell is parted between its two materials by 13 Å of vacuum, with a dipole correction, and relaxed. The change in the work of separation is the guest's energy on the faces less that in its lowest form at the interface (Rice and Wang's measure), so a positive one strengthens it and a negative one embrittles it. This is ideal brittle parting, with no plasticity, and it matters only as far as the guest gathers there. r²SCAN relaxed 6 of the potential's forms on the faces. The two materials stay joined at the cell's second interface.", "lab_check": "This sort missed its lab check, of the sign of a guest's effect on adhesion. With the guest in the lowest form that counted on either face, r²SCAN (in some cases r²SCAN+rVV10) had the right sign in 12 of 13 cases where it lowers a measured adhesion, and in 6 of 11 where it raises one (3 of 11 before we found values on oxides' faces unsound, and stopped counting them). With the guest kept on the wire's face those were 9 of 13 and 9 of 11. Most of the measurements are loose, and a bare face can be far more reactive than a real one.", "doubts": ["Some of these results are doubtful; see the notes after them."], "with_the_guest_on_the_face_of_the_wire": {"form": "in place of Cu, in the outermost plane of the face of Cu, which is only of adatoms", "r²SCAN": {"site_without_the_guest": {"neighbours": "4 Cu at a mean 2.40 Å"}, "guest_to_neighbours_A": {"Cu": [2.42, 2.46, 2.46, 2.46]}, "largest_move_of_the_host_A": 0.05, "guest_Bader_charge_e": 0.17, "change_in_work_function_eV": 0.0, "segregation_energy_eV": -0.45}, "at_this_coverage": {"r²SCAN": {"J_m2": 0.02, "percent_of_the_clean_work": 1.5}}}, "with_the_guest_on_the_face_of_the_other_material": "No value is given. In this cell a guest there can trade electrons with the wire, through the second interface, which it couldn't once they were parted. ", "notes_on_the_results": {"doubts": ["So its faces are metastable, and the value of a guest that disturbs them is unsure by up to about 0.6 eV."]}}, "structure": {"about": "The lowest form at the interface, relaxed in r²SCAN, in Å, from the guest outwards. The interface is normal to z.", "cell": [[8.849, 2.19, 0.0], [-6.321, 6.569, 0.0], [0.0, 0.0, 25.072]], "atoms": "Zn 0.00 0.00 0.00; O 1.31 0.42 1.45; O -0.52 -1.32 1.45; O -1.08 1.12 1.40; Cu -0.83 0.44 -2.08; Cu 0.52 -1.74 -1.80; Cu 1.76 0.46 -1.81; Al 0.52 -2.55 0.75; Al 1.82 1.94 0.74; Al -0.11 0.07 2.76; Al -2.66 0.83 0.74; Cu 0.54 2.62 -1.80; Cu -2.03 -1.78 -1.83; O 2.06 -2.14 1.46; Al 2.43 -0.65 2.40; O 0.72 3.06 1.48; O -3.12 -0.69 1.47; Al -2.00 -1.75 2.40; Al -0.76 2.62 2.40; Cu -3.30 0.42 -1.80; Cu -2.03 2.57 -1.92; O 1.05 -0.99 3.65; O 0.23 1.61 3.65; O -1.61 -0.39 3.65; Cu 3.06 -1.76 -1.93; O 3.87 -0.18 1.42; Cu 0.52 1.18 -3.98; Cu -0.76 -1.07 -3.99; O 0.01 -4.03 1.44; Cu 3.05 -3.20 -0.03; Cu 1.78 -1.01 -3.93; Cu -0.69 -3.88 -2.06; O -3.71 2.00 1.47; Cu -4.54 -0.82 -0.04; Cu -2.05 1.17 -4.01; O 2.81 0.71 3.65; O -1.02 -2.77 3.65; Cu 4.31 0.34 -2.06; O -2.12 2.28 3.65; Cu 3.02 1.16 -3.97; Cu 0.54 -3.20 -4.01; Al 4.93 -1.37 0.75; Cu -0.74 3.33 -3.93; Al 3.05 -3.20 2.75; Al 0.52 -2.47 4.58; Cu -3.26 -1.02 -3.97; Al 4.32 1.18 2.75; Al 1.78 1.90 4.57; O 3.40 -1.67 3.65; Al -2.64 0.81 4.58; O -3.38 -2.09 3.66; O 1.54 -3.66 3.66; Cu 1.78 3.34 -3.96; O 4.45 -2.88 1.46; Cu -2.05 -3.21 -3.98; O -4.19 0.52 3.67; Al 2.42 -0.65 5.02; Cu -4.57 2.64 -1.90; Al -2.01 -1.75 5.02; O -5.51 0.05 1.50; Al -0.75 2.63 5.02; Al -5.17 1.55 2.43; Cu 3.04 -3.22 -3.99; Cu 4.31 -1.06 -4.01; O 1.37 0.54 5.87; Cu 0.51 -0.30 -6.02; O -0.46 -1.44 5.88; O -1.26 1.13 5.87; Cu -5.83 0.40 -1.79; Cu 5.56 -1.79 -1.81; Cu -4.57 1.15 -3.92; Cu -0.75 1.89 -6.04; Cu -2.02 -0.30 -6.05; O 1.90 -2.15 5.88; Cu 1.78 1.89 -6.03; Cu -0.75 -2.49 -6.05; O 0.81 2.94 5.87; O -3.05 -0.55 5.88; O 6.48 -1.05 1.47; Cu 1.78 -2.47 -6.03; Cu 3.04 -0.30 -6.04; Al 4.95 -1.38 4.58; Al -0.11 0.08 6.91; O 0.11 -3.84 5.87; O 3.17 2.23 5.87; O 3.97 -0.34 5.87; Cu -3.30 1.89 -6.04; O -3.61 1.85 5.88; Cu 0.51 4.08 -6.01; Al -5.17 1.54 5.03; O 5.96 -2.58 3.66; Cu -4.55 -0.30 -6.01; Cu 7.25 -2.23 -0.05; Al 0.52 -2.48 7.15; Al 1.78 1.90 7.14; O -6.55 1.20 3.67; Al -2.63 0.81 7.15; Cu 4.31 -2.50 -6.04; O 4.53 -2.74 5.88; Cu -0.75 0.43 -8.10; O 0.34 1.45 8.06; O 0.84 -1.02 8.10; Al 3.05 -3.20 6.92; Cu 5.57 -0.30 -6.04; O -1.52 -0.21 8.08; Al 7.47 -2.12 2.74; Al 4.31 1.18 6.92; Cu 1.78 0.43 -8.09; Cu 0.52 -1.75 -8.10; Cu 0.51 2.63 -8.09; Cu -2.01 -1.76 -8.10; Cu -5.81 1.89 -6.04; O 2.89 0.88 8.06; O -0.92 -2.93 8.08; O 6.33 -1.06 5.88; O -2.30 2.29 8.08; Cu -2.02 2.63 -8.10; Cu -3.28 0.43 -8.10; Al 4.94 -1.38 7.15; Cu 3.04 -1.76 -8.10; O 1.63 -3.51 8.08; Al 2.41 -0.64 8.63; O 3.49 -1.83 8.08; O 2.11 3.38 8.06; Al -2.01 -1.75 8.63; Cu -0.75 -3.95 -8.10; Al -0.73 2.63 8.63; O -4.06 0.36 8.10; Cu 4.31 0.44 -8.10; Cu -4.54 2.62 -8.10; O 5.27 0.10 8.08; Cu -5.80 0.43 -8.09; Cu 5.58 -1.76 -8.10; Al -5.18 1.53 8.63; Cu 0.51 1.16 -10.15; Cu -0.75 -1.02 -10.17; Cu 1.78 -1.01 -10.17; O 6.05 -2.39 8.10; Al 7.47 -2.11 6.92; Cu -2.02 1.18 -10.15; Cu 0.53 -3.21 -10.15; Cu 3.05 1.16 -10.15; Cu -3.27 -1.03 -10.17; Cu -0.78 0.44 10.69; Cu -0.74 3.35 -10.17; Cu 1.78 3.36 -10.15; Cu 0.53 -1.69 10.69; Cu -2.01 -3.21 -10.17; Cu 1.83 0.45 10.90; Cu 4.31 -1.03 -10.15; Cu 3.05 -3.21 -10.17; Cu -4.54 1.16 -10.17; Cu -3.33 0.43 10.69; Cu 0.51 2.59 10.90; Cu -2.02 2.61 10.84; Cu -2.01 -1.75 11.02; Cu 3.07 -1.74 10.84; Cu -0.73 -3.90 10.69; Cu 4.34 0.41 10.69; Cu -4.55 2.65 10.84; Cu 5.61 -1.78 10.69; Cu 0.49 -0.29 -12.24; Cu -0.75 1.88 -12.20; Cu -5.83 0.48 10.90; Cu -2.03 -0.24 -12.20; Cu 1.78 1.90 -12.16; Cu -0.70 -2.49 -12.20; Cu 3.07 -0.28 -12.20; Cu 1.79 -2.46 -12.23; Cu -3.29 1.89 -12.23; Cu 0.53 4.12 -12.24; Cu -4.52 -0.31 -12.24; Cu 4.33 -2.49 -12.23; Cu 5.55 -0.33 -12.20; Cu -5.82 1.92 -12.20"}, "run_times": ["relaxations with the learned potential PET-MAD, which propose the guest's sites, 3 runs (108 to 175 atoms): 166 to 309 s each on 16 vCPUs (AMD EPYC, Intel Xeon).", "r²SCAN relaxation, 5 runs (108 to 175 atoms): 102 to 844 s each on 8 vCPUs (AMD EPYC, Intel Xeon).", "r²SCAN single point, with a search for lower electronic states, in the DFT code, 2 runs (108 to 175 atoms): 44 to 92 s each on one H200.", "r²SCAN single point, with a search for lower electronic states, in the DFT code, 8 runs (108 to 175 atoms): 593 to 3,377 s each on 16 vCPUs (AMD EPYC, Intel Xeon).", "PBEsol stresses of the perfect crystal, for its lattice, in the DFT code (1 atoms): 4 s on 16 vCPUs (AMD EPYC).", "PBEsol single point, with a search for lower electronic states, in the DFT code, 3 runs (108 to 175 atoms): 25 to 53 s each on one H100.", "PBEsol single point, with a search for lower electronic states, in the DFT code, 3 runs (108 to 175 atoms): 24 to 65 s each on one H200.", "RPBE stresses of the perfect crystal, for its lattice, in the DFT code (1 atoms): 5 s on 16 vCPUs (AMD EPYC).", "RPBE single point, with a search for lower electronic states, in the DFT code, 4 runs (108 to 175 atoms): 24 to 58 s each on one H100.", "RPBE single point, with a search for lower electronic states, in the DFT code, 2 runs (108 to 175 atoms): 30 to 33 s each on one H200.", "r²SCAN relaxation, 7 runs (175 atoms): 186 to 372 s each on 16 vCPUs (AMD EPYC, AMD EPYC 9755, Intel Xeon).", "r²SCAN relaxation (175 atoms): 19 s on one H200.", "r²SCAN relaxation, 8 runs (175 to 176 atoms): 15 to 21 s each on one H100.", "r²SCAN single point, with a search for lower electronic states, in the DFT code (175 atoms): 89 s on one H100."]}